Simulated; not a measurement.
{"formula": "FrSc5Te8", "space_group": "C2/m", "property": "relaxed structure and formation energy", "method": {"name": "r²SCAN+rVV10", "program": "dft", "known_error": "On compounds with a large volume per atom in our tests, it missed measured formation enthalpies by 0.06 eV per atom and volumes by 1.7% on average."}, "notes": ["A learned potential took the relaxation's first steps, and DFT finished it. No distortion of lower symmetry was looked for, except any that an order of spins or orbitals brings, so the crystal may be unstable against one.", "The values with spin–orbit coupling rest on a further run, with no atom moved. All the others leave it out.", "The hull is built from a list of measured and predicted phases of these elements, in the same method. Most of those were relaxed by a learned potential and then loosely by DFT, which in a few left the potential's cell as it was.", "A label such as Sc1 counts that element's sites, in the structure's order.", "Our list of phases has no other structure of this formula, so none was compared.", "Nearly all the compounds of Fr from which the hull is built are copies of like elements' compounds, so a missing competing phase is likelier than usual.", "Francium has no stable isotope, so this crystal is radioactive.", "Without spin–orbit coupling, a narrow gap in r²SCAN+rVV10 of a compound of Sb, Te, Hg or Tl can be too wide as well as too narrow.", "With spin–orbit coupling a gap in r²SCAN+rVV10 is usually too narrow, so it needn't be nearer the real one than the gap without."], "caution": "Some of these results are doubtful; see the notes after them.", "values": {"formation_energy_eV_per_atom": -1.483, "energy_above_hull_meV_per_atom": 0, "band_gap_eV": 0.6, "gap_is_direct": false, "least_direct_gap_eV": 0.78, "density_g_per_cm3": 5.47, "volume_Å3_per_atom": 31.86, "magnetic_order": "none", "formation_energy_with_spin_orbit_eV_per_atom": -1.475, "band_gap_with_spin_orbit_eV": 0.34, "least_direct_gap_with_spin_orbit_eV": 0.53, "dimensions_of_bonding": 3, "is_polar": false, "nearest_neighbours_Å": {"Sc–Te": 2.85, "Fr–Te": 3.98}, "neighbours": {"Fr": "10 Te (4 at 3.98, 4 at 4.10 and 2 at 4.13 Å)", "Sc1": "6 Te at 2.92 Å [ScTe₆ octahedron]", "Sc2 and Sc3": "6 Te at 2.85 to 3.04 Å and 1 Sc at 3.65 Å [ScTe₆ octahedron, angles 85 to 94°]", "Te1": "4 Sc (1 at 2.90, 2 at 2.92 and 1 at 2.95 Å) and 1 Fr at 4.13 Å", "Te2": "5 Sc (1 at 2.95, 2 at 3.02 and 2 at 3.04 Å)", "Te3 and Te4": "3 Sc at 2.85 to 2.92 Å and 2 Fr at 3.98 to 4.10 Å"}, "lowest_mixture_of_other_formulas": [{"formula": "Sc2Te3", "space_group": "Fddd", "share_of_atoms": 0.714, "formation_energy_eV_per_atom": -1.442, "structure_is_from": "the Materials Project"}, {"formula": "FrScTe2", "space_group": "P6_3/mmc", "share_of_atoms": 0.286, "formation_energy_eV_per_atom": -1.444, "structure_is_by_analogy": true}], "energy_above_that_mixture_meV_per_atom": -41}, "structure": {"cell": {"a": 21.395, "b": 4.156, "c": 10.334, "beta": 103.9}, "sites": [["Fr", "2a", 0, 0, 0], ["Sc", "2d", 0, 0.5, 0.5], ["Sc", "4i", 0.1572, 0, 0.4813], ["Sc", "4i", 0.205, 0, 0.8446], ["Te", "4i", 0.0746, 0, 0.6663], ["Te", "4i", 0.2614, 0, 0.3394], ["Te", "4i", 0.3348, 0, 0.0015], ["Te", "4i", 0.4129, 0, 0.6786]], "relaxed_in": "r²SCAN+rVV10", "before_relaxation": {"source": "a guess, made by putting other elements into another crystal's structure, with its cell estimated from like compounds, by learned potentials and a fit to DFT's volumes", "space_group": "C2/m", "cell": {"a": 21.633, "b": 4.209, "c": 10.416, "beta": 104.39}, "sites": [["Fr", "2a", 0, 0, 0], ["Sc", "2d", 0, 0.5, 0.5], ["Sc", "4i", 0.1563, 0, 0.4776], ["Sc", "4i", 0.2056, 0, 0.8433], ["Te", "4i", 0.0752, 0, 0.6631], ["Te", "4i", 0.262, 0, 0.3422], ["Te", "4i", 0.3343, 0, 0.0055], ["Te", "4i", 0.4144, 0, 0.6809]]}}, "notes_on_the_results": {"notes": ["With a gap as narrow as this crystal's, r²SCAN+rVV10 can put the wrong valley lowest, as it does in Ge.", "Through its 6 Te, Sc1 shares edges with 6 Sc, and corners with 4 Sc (Sc–Te–Sc 132°). Through its 6 Te, Sc2 shares a face with 1 Sc, edges with 6 Sc, and corners with 4 Sc (Sc–Te–Sc 130 to 132°). Through its 6 Te, Sc3 shares a face with 1 Sc, edges with 4 Sc, and corners with 6 Sc (Sc–Te–Sc 130 to 132°). That count leaves out Fr.", "The formation energy is relative to bcc Fr (a calculated form, as the solid has never been made), hcp Sc (ferromagnetic in r²SCAN+rVV10, unlike the real metal; the moments lower that metal by about 40 meV per Sc atom) and trigonal Te.", "The relaxed crystal is itself among the listed phases, one built by analogy with a form of RbSc₅Te₈.", "No moments survive from a start with parallel spins.", "The band gap is indirect, from Γ to the zone-boundary point k = (0.5, 0.5, −0.5). The least direct gap lies at a point near k = (0.18, 0, −0.01). Here k is in the reciprocal axes of the conventional cell."]}, "run_times": {"relaxation_and_ground_state": ["The learned potential PET-MAD, first guess at the structure, which DFT may not use (14 atoms): 11 s on 4 vCPUs (Intel Xeon).", "r²SCAN+rVV10 single point, 2 runs (14 atoms, 24 k-points): 46 s and 2.1 min (spin-polarised) on 4 vCPUs (Intel Xeon).", "r²SCAN+rVV10 single point, 2 runs (14 atoms): 31 s (120 k-points) and 32 s (108 k-points) on 16 vCPUs (Intel Xeon).", "r²SCAN+rVV10 relaxation (14 atoms, 60 k-points, 6 steps): 1.9 min on 16 vCPUs (Intel Xeon).", "r²SCAN+rVV10 single point with band energies, 3 runs (14 atoms, 60 k-points): from 20 s (bands at 11 k-points) to 49 s (bands at 131 k-points) on 16 vCPUs (Intel Xeon), summing to 1.7 min.", "r²SCAN+rVV10+SOC single point with band energies, 2 runs (14 atoms, 24 k-points): 2.4 min (bands at 11 k-points) and 40 min (with a search for the band edges over many further k-points) on 16 vCPUs (Intel Xeon).", "Together these used 13 vCPU-hours."]}}